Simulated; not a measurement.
{"formula": "CsAcTiS4", "space_group": "P2_1/m", "property": "band gap", "method": {"name": "HSE06, without phonons or spin–orbit coupling, but for the values that name the coupling", "program": "dft", "known_error": "In our tests on 150 semiconductors to which it gave 1 to 4 eV, HSE06 missed the measured gap by 0.3 eV on average, and was up to about 1 eV too narrow in ionic ones."}, "notes": ["HSE06's band edges were sought on its k-mesh, at points where the ground state's bands lie at or near their edges, and where its own levels pointed to a narrower gap. So a place that symmetry doesn't fix is usually taken from those bands, and is only rough.", "The change that spin–orbit coupling makes to the gap is from HSE06 made self-consistent with it.", "Coordinates of k are in the reciprocal axes of the conventional cell."], "values": {"band_gap_eV": 3.31, "gap_type": "indirect", "valence_top_at": "near k = (0.32, 0, 0.29)", "conduction_bottom_at": "zone-boundary point k = (0.5, 0, 0)", "least_direct_gap_eV": 3.36, "least_direct_gap_at": "near k = (0.26, 0, 0.03)", "band_gap_with_spin_orbit_eV": 3.31, "least_direct_gap_with_spin_orbit_eV": 3.36}, "structure": {"cell": {"a": 6.959, "b": 6.813, "c": 9.489, "beta": 108.48}, "sites": [["Cs", "2e", 0.2168, 0.25, 0.4347], ["Ac", "2e", 0.2669, 0.25, 0.9512], ["Ti", "2e", 0.7055, 0.25, 0.8186], ["S", "2e", 0.8977, 0.25, 0.0588], ["S", "2e", 0.9064, 0.25, 0.6748], ["S", "4f", 0.5095, 0.0055, 0.2146]], "relaxed_in": "r²SCAN+rVV10", "starting_structure": "a calculated one from the Alexandria database"}, "ground_state": {"method": "r²SCAN+rVV10", "program": "dft", "energy_above_hull_meV_per_atom": 0, "band_gap_eV": 2.62, "band_gap_with_spin_orbit_eV": 2.62, "magnetic_order": "none"}, "notes_on_the_results": {"notes": ["At their nearest, the two edges' k-points lie 0.22 Å⁻¹ apart."]}, "run_times": {"this_property": ["HSE06 single point with band energies (14 atoms, 24 k-points, bands at 7 k-points): 54 s on 32 vCPUs (AMD EPYC).", "HSE06 single point with band energies (14 atoms, 12 k-points, bands at 4 k-points): 35 s on 16 vCPUs (Intel Xeon).", "HSE06+SOC single point with band energies (14 atoms, 12 k-points, bands at 4 k-points): 10 min on 32 vCPUs (Intel Xeon).", "Together these used 6.2 vCPU-hours."]}}